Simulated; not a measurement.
{"formula": "HfS0.222Se1.778", "space_group": "P-3m1", "property": "random alloy", "of": {"alloy": "Hf(S1-xSex)2", "x": 0.889}, "method": {"name": "r²SCAN+rVV10 on a special quasirandom cell of 81 atoms, at 0 K and without the entropy of mixing; the gap is HSE06's without spin–orbit coupling, self-consistent on one k-point, plus what a dense mesh adds in the end members, and with degenerate band edges averaged", "program": "The DFT code, and icet 4.0 for the arrangement", "known_error": "In our tests on 150 semiconductors to which it gave 1 to 4 eV, HSE06 missed the measured gap by 0.3 eV on average, and was up to about 1 eV too narrow in ionic ones; in 15 alloys, mostly of tetrahedral semiconductors, its bowing was 0.2 eV off on average."}, "notes": ["A point with no name holds a band edge of an end member, and in the alloy may lie on a valley's slope.", "The distances are means over each shared site's 3 nearest atoms.", "The formation energy is relative to hcp Hf, trigonal Se and orthorhombic S₈.", "Our list of phases has no other structure of this formula, so none was compared.", "Coordinates of k are in the reciprocal axes of the conventional cell."], "values": {"band_gap_eV": 1.22, "band_gap_with_spin_orbit_eV": 1.06, "gap_type": "indirect", "valence_top_at": "Γ", "conduction_bottom_at": "L", "least_direct_gap_at_the_points_calculated_eV": 2.29, "gaps_to_the_conduction_edge_at_other_points_eV": {"M": 1.37, "near k = (0, 0.29, 0.26)": 1.59}, "bowing_at_this_x_eV": 0.14, "end_members_gaps_in_this_structure_eV": {"HfS2": 1.85, "HfSe2": 1.16}, "mixing_energy_meV_per_atom": 1.0, "interaction_parameter_eV_per_shared_site": 0.016, "formation_energy_eV_per_atom": -1.573, "density_g_per_cm3": 7.23, "volume_Å3_per_atom": 24.95, "volume_above_vegards_law_percent": 0.2, "mean_nearest_neighbour_distances_Å": {"Hf–S": 2.54, "Hf–Se": 2.67}}, "structure": {"cell": {"a": 3.737, "c": 6.187}, "sites": [["Hf", "1a", 0, 0, 0], [{"S": 0.111, "Se": 0.889}, "2d", "1/3", "2/3", 0.2498]], "relaxed_in": "r²SCAN+rVV10", "starting_structure": "one between the relaxed HfS2 and HfSe2, both begun in the structure of HfS2, which is a calculated one from the Materials Project"}, "ground_state": {"method": "r²SCAN+rVV10", "program": "dft", "energy_above_hull_meV_per_atom": 1}, "notes_on_the_results": {"notes": ["The gap with spin–orbit coupling is HSE06's, less the 0.16 eV that the coupling takes from r²SCAN+rVV10's gap in this cell.", "The structure is the supercell's average, in HfS2's symmetry, and the atoms lie up to 0.17 Å from its sites. A learned potential took the relaxation's first steps, and DFT finished it."]}, "run_times": {"this_property": ["r²SCAN+rVV10 single point, 6 runs (3 atoms): from 2 s (144 k-points) to 12 s (216 k-points) on 4 vCPUs, summing to 40 s.", "r²SCAN+rVV10 relaxation, 4 runs (3 atoms): from 19 s (288 k-points, 7 steps) to 28 s (196 k-points, 9 steps) on 4 vCPUs (AMD EPYC), summing to 86 s.", "r²SCAN+rVV10 relaxation (81 atoms, 2×2×2 k-mesh, 7 steps): 27 min on 16 vCPUs (AMD EPYC).", "r²SCAN+rVV10 single point with band energies, 8 runs (3 atoms): from 2 s (196 k-points, bands at 12 k-points) to 5 s (27 k-points, bands at 7 k-points) on 4 vCPUs, summing to 29 s.", "r²SCAN+rVV10 single point with band energies (81 atoms, 1 k-point, bands at 20 k-points): 37 min on 16 vCPUs (AMD EPYC).", "r²SCAN+rVV10+SOC single point with band energies, 3 runs (3 atoms): from 8 s (144 k-points, bands at 11 k-points) to 18 s (27 k-points, bands at 7 k-points) on 4 vCPUs, summing to 43 s.", "r²SCAN+rVV10+SOC single point with band energies (81 atoms, 1 k-point, bands at 2 k-points): 2.1 h on 16 vCPUs (Intel Xeon).", "The learned potential PET-MAD, first guess at the structure, which DFT may not use (3 atoms): 14 s on 4 vCPUs (AMD EPYC).", "The learned potential PET-MAD, relaxations of the shaken end members, with the choice of their supercell (81 atoms): 36 s on 4 vCPUs (AMD EPYC).", "HSE06 single point with band energies, 4 runs (3 atoms, bands at 7 k-points): from 27 s to 47 s (both of those: 27 k-points) on 16 vCPUs, summing to 2.2 min.", "icet and the learned potential PET-MAD, search for a special quasirandom structure, and its relaxation to start DFT from (81 atoms): 49 s on 4 vCPUs (AMD EPYC).", "HSE06 single point with unfolded bands (81 atoms, 1 k-point, bands at 7 k-points): 40 min on 32 vCPUs (AMD EPYC).", "Together these used 73 vCPU-hours.", "Of these, the runs added for a random alloy's supercell used 73 vCPU-hours.", "Its runs, timed or not, include those on its pure end members."]}}